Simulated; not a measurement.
{"property": "capture of carriers at a defect's level", "host": "rutile SnO₂", "formula": "SnO2", "space_group": "P4_2/mnm", "defect": "N on a site of O", "symbol": "N_O", "level": "(+3/+2)", "series": ["Capture at the levels of N_O in rutile SnO₂", "Capture at the (+3/+2) level of N_O in rutile SnO₂, alone and with a neighbouring defect", "Capture at the (+3/+2) level of defects on a site of O in rutile SnO₂", "Capture at the (+3/+2) level of N on an anion's site, in several hosts"], "method": "Every value is calculated by DFT, and not measured, in our plane-wave PAW DFT code. Each is under its method's name: the screened hybrid HSE06; DD-r²SCAN, which is r²SCAN with a share of 1/ε∞ = 0.243 of unscreened exact exchange; the middle-range hybrid HISS; or plain r²SCAN, whose gap is too narrow. The cell has 120 sites, on r²SCAN's lattice, with one mean-value k-point and smooth cutoffs centred on 510 eV (HSE06 and HISS) and 540 eV (DD-r²SCAN and r²SCAN). Each charge's start came from a search of many sites, shapes and spins in r²SCAN and HSE06, on an earlier build. HSE06 relaxed those starts. To find two states that a downhill path joins, one charge's structure is then given the other charge and relaxed. Each method relaxed both states at those spins, and followed each along the line through the minima, with closed shells kept unpolarised. Lower electronic states were searched for at both minima's structures, and not at the other points. The points take a looser SCF tolerance than the default, which moved a test's energy by under 0.2 meV. Where the carrier leaves its orbital on the defect, the difference of the two curves is extended as a straight line. Levels have Kumagai and Oba's correction (Phys. Rev. B 89, 195205), and count from that method's own band edges. The ions beyond the cell are added, as a second vibration that a point charge displaces, to the relaxation energies, Huang–Rhys factors, light, barriers and cross-sections. Cross-sections follow Alkauskas, Yan and Van de Walle (Phys. Rev. B 90, 075202), on each method's anharmonic curves. All take HSE06's electron–phonon coupling with the bands within 26 meV of the edge, uncorrected for the cell's charge, and a point charge's Sommerfeld factor at HSE06's harmonic mean mass. That analysis is by our own code. There is no spin–orbit coupling, dispersion term, vibrational entropy or narrowing of the gap by vibrations.", "lab_check": {"result": "This kind missed most of the marks that were set before it was compared with measurements. Only its levels passed. The figures are HSE06's, mostly for Si, Ge and GaN, and no gate oxide or silicon nitride was checked.", "levels": "Passed in HSE06 and DD-r²SCAN, and missed in the other two. 55 of 57 were found, and missed by 0.13 eV on average (10% of the gap), and by up to 0.67. DD-r²SCAN's missed by 0.13, HISS's by 0.18 and r²SCAN's by 0.28. Differences within a host missed by 0.14 eV, which is 90% of their mean size, though those over 0.2 eV had the right sign in 93% of pairs. The only three in oxides (Ga₂O₃ and ZnO) were all about 0.4 eV too shallow (34 to 71% of their depth). HSE06's gaps of GaN and AlN are 8% too narrow, and the other hybrids' 5 to 16% too wide. Oxides' gaps may be further off.", "relaxation_energies": "Missed. 20 were too large by 0.17 eV on average (53% of the measured mean), as an offset and not a factor, and the other hybrids' were larger still. In GaN about 0.07 eV of that comes from how the measured ones are defined. Changes within a host were good to 28%, and those over 0.1 eV had the right sign in 96% of pairs. Ten phonon energies were 37% too low, largely as they leave out the ions beyond the cell.", "light": "Missed. All 16 energies were too low, by 0.45 eV on average (17%; DD-r²SCAN's missed by 12% and HISS's by 11%) and by up to 1.3 in ZnO, though changes over 0.2 eV within a host all had the right sign. Ten widths in GaN were within 11% on average, but their order was unreliable.", "cross_sections": "Missed badly. 30 of 44 got a value. The 16 that release under three times their relaxation energy were off by a median factor of 10, and by up to 10⁵. The other 14 were off by a median factor of about 6,000, and by up to 10¹⁰ or more, nearly all too low, as were all 7 at attractive centres.", "barriers": "Missed. The cross-sections' own had a value for only 11, which missed by 0.02 eV on average, or as much as their size. Of the 16 classical barriers on the curves, 8 were under 0.1 eV, and the rest were 0.12 to 2.3 eV. So a high barrier or a small cross-section here doesn't show that the real capture is slow."}, "known_error": "A random sample, of 69 levels of 25 defects, was repeated in HSE06 in a cell about twice as large, at one k-point. In gaps over 2 eV the levels moved by 0.3% of the gap on average, the relaxation energies by 1.5% of their mean and the barriers by 5% of theirs. In narrower gaps those were 1.3%, 7% and 27%, the last mostly in a few cases. Cross-sections typically moved under twofold, but at worst by over 10⁵ (in Ge). By the later, fuller set of those repeats, about one in nine distances between the minima, and one in seven Huang–Rhys factors, moved by 10% or more. Searching 26 crossings in all coordinates changed their barriers by about 20% of their mean, and lowered 5 by over 0.1 eV. In a small cell, VASP's HSE06 repeated 172 sums of the two relaxation energies to 0.3% of their mean in the wider gaps, and to 0.5% in the narrower. In one more it ended in another electronic state, and was 55% higher. A barrier that rests on an extended curve is rough. Searching 61 defects again, with three times the random moves, found a lower state at 7 of their 183 stable charges (4%).", "definitions": "Q is the mass-weighted distance along the straight line from the higher charge's minimum (x = 0) to the lower's (x = 1). A charge's relaxation energy is its energy at the other's structure above its own minimum. Its phonon energy is from the cell's curvature along Q about that minimum, and its Huang–Rhys factor counts the phonons in its relaxation. A barrier on the curves is the least classical energy at which the two states meet, with the carrier at its band's edge. Tunnelling or a crossing off the line can make a real activation energy far lower, and a repulsive centre's field adds to it. Marcus's is (released − λ)²/4λ, for the mean relaxation energy λ, where the two are within twofold. A capture is inverted if it releases more than the final charge's relaxation energy. Light's energies are vertical ones, between the level and that band's edge. They're given where they lie in the gap and both charges keep the carrier on the defect, and don't show that it glows. A width is at half height, for a Gaussian. It takes one vibration along the line for all those in the cell, and so is narrower than they would give wherever soft and stiff ones both take part. A cross-section is for direct capture by many phonons alone, into one final structure, and is the coefficient over √(3kT/m), with the density-of-states mass. It leaves out capture through excited or hydrogen-like states, other vibrations, Auger capture and light, so a real one can be far larger. The carrier is taken to be in its band, though many oxides trap holes by themselves. A host's atom between the sites, with an empty site beside it, has sometimes just swung aside by about 1 Å, with its bonds whole. A small v is a vacancy.", "notes_with_values_in_HSE06_unless_they_name_another_method": ["Some of these results are doubtful; see the notes after them."], "band_gap_eV": {"HSE06": 2.86, "DD-r²SCAN": 3.99, "HISS": 4.05, "r²SCAN": 1.78}, "level_above_valence_band_eV": {"HSE06": 0.75, "DD-r²SCAN": 1.3, "HISS": 1.34, "r²SCAN": -0.13}, "distance_between_the_minima_u½Å": {"HSE06": 3.36, "DD-r²SCAN": 3.44, "HISS": 3.54, "r²SCAN": 3.16}, "longest_move_of_an_atom_Å": {"HSE06": 0.29, "DD-r²SCAN": 0.31, "HISS": 0.31, "r²SCAN": 0.3}, "part_of_each_relaxation_energy_from_ions_beyond_the_cell_eV": 0.28, "states": [{"charge": 3, "net_spin_μB": 2, "structure_in_HSE06": "One N lies between the sites, with 1 O at 1.26 Å and 1 Sn at 2.22 Å. A 3-fold site of O is empty, 1.40 Å from the N.", "relaxation_is_a_rough_one_from_an_extended_curve_in": "r²SCAN", "relaxation_energy_eV": {"HSE06": 1.41, "DD-r²SCAN": 1.55, "HISS": 1.65, "r²SCAN": 1.27}, "phonon_energy_meV": {"HSE06": 30, "DD-r²SCAN": 31, "HISS": 31, "r²SCAN": 30}, "Huang_Rhys_factor": {"HSE06": 41.0, "DD-r²SCAN": 44.0, "HISS": 48.0, "r²SCAN": 37.0}}, {"charge": 2, "net_spin_μB": 1, "structure_in_HSE06": "One N lies between the sites, with 1 O at 1.39 Å and 2 Sn at 2.06 to 2.24 Å. A 3-fold site of O is empty, 1.19 Å from the N.", "relaxation_energy_eV": {"HSE06": 1.6, "DD-r²SCAN": 1.72, "HISS": 1.79, "r²SCAN": 1.45}, "phonon_energy_meV": {"HSE06": 33, "DD-r²SCAN": 33, "HISS": 33, "r²SCAN": 32}, "Huang_Rhys_factor": {"HSE06": 44.0, "DD-r²SCAN": 47.0, "HISS": 49.0, "r²SCAN": 40.0}}], "electron_capture": {"reaction": "N_O(+3) + e⁻ → N_O(+2)", "centre": "attractive", "energy_released_eV": {"HSE06": 2.11, "DD-r²SCAN": 2.69, "HISS": 2.71, "r²SCAN": 1.9}, "barrier_rests_on_an_extended_curve_in": "HSE06, DD-r²SCAN and r²SCAN", "barrier_on_the_curves_eV": {"HSE06": 0.04, "r²SCAN": 0.04}, "Marcus's_barrier_eV": {"HSE06": 0.06, "DD-r²SCAN": 0.17, "HISS": 0.14, "r²SCAN": 0.05}, "emitted_light_eV": {"HSE06": 0.51, "DD-r²SCAN": 0.97, "HISS": 0.92, "r²SCAN": 0.45}, "its_width_at_0_K_eV": {"DD-r²SCAN": 0.6, "HISS": 0.6}, "doubts_on_the_cross_section": "With the coupling at N_O(+3) instead, HSE06 gives 9.4e-14 cm². An attractive centre often captures much faster through its hydrogen-like states.", "direct_multiphonon_cross_section_at_300_K_cm²": {"HSE06": 7.7e-15, "DD-r²SCAN": 5.1e-16, "HISS": 7.5e-16, "r²SCAN": 8.6e-15}, "its_range_among_the_hybrids_in_decades": 1.2, "in_HSE06": {"coupling_eV_per_u½Å": 0.012, "coupling_taken_at": "N_O(+2)", "Sommerfeld_factor_at_300_K": 21.0, "coefficient_at_300_K_cm³_per_s": 1.9e-07, "cross_section_cm²": {"150 K": 1e-14, "450 K": 6.4e-15}, "its_activation_energy_near_300_K_eV": -0.01}}, "hole_capture": {"reaction": "N_O(+2) + h⁺ → N_O(+3)", "centre": "repulsive", "energy_released_eV": {"HSE06": 0.75, "DD-r²SCAN": 1.3, "HISS": 1.34, "r²SCAN": -0.13}, "barrier_on_the_curves_eV": {"HSE06": 0.09, "DD-r²SCAN": 0.01, "HISS": 0.02}, "Marcus's_barrier_eV": {"HSE06": 0.09, "DD-r²SCAN": 0.02, "HISS": 0.02, "r²SCAN": 0.41}, "absorbed_light_that_frees_the_carrier_eV": {"HSE06": 2.35, "DD-r²SCAN": 3.02, "HISS": 3.13, "r²SCAN": 1.33}, "doubts_on_the_cross_section": "A point charge overstates the repulsion of so heavy or weakly screened a carrier.", "direct_multiphonon_cross_section_at_300_K_cm²": {"HSE06": 2.6e-22, "DD-r²SCAN": 5.7e-21, "HISS": 4.8e-21, "r²SCAN": "under 1e-24"}, "its_range_among_the_hybrids_in_decades": 1.3, "in_HSE06": {"coupling_eV_per_u½Å": 0.015, "coupling_taken_at": "N_O(+3)", "Sommerfeld_factor_at_300_K": 1.8e-06, "coefficient_at_300_K_cm³_per_s": 2.5e-15, "cross_section_cm²": {"150 K": 1.3e-24, "450 K": 3.3e-21}, "its_activation_energy_near_300_K_eV": 0.18}}, "agreement_between_methods": {"the_level_lies": {"in the gap's lower half": "HSE06, DD-r²SCAN and HISS", "outside the gap": "r²SCAN"}, "the_lower_barrier_on_the_curves_is": {"the electron's": "HSE06 and r²SCAN", "the hole's": "DD-r²SCAN and HISS"}, "the_electron's_capture_is": {"inverted": "HSE06, DD-r²SCAN, HISS and r²SCAN"}, "the_hole's_capture_is": {"not inverted": "HSE06, DD-r²SCAN, HISS and r²SCAN"}, "range_of_λ_among_the_hybrids_as_percent_of_its_mean": 13}, "atoms_in_HSE06": {"orbital_that_takes_the_carrier": "By Löwdin's projections at x = 0.5 and one k-point, which can make like atoms differ, it has 39% on N1 (mostly p), 28% on O1 (mostly p), 5% on O3 (mostly p) and 5% on O6 (mostly p), and 2% on the half of the atoms that is furthest from the defect.", "bonds_and_near_distances_that_change_most_Å_from_+3_to_+2": ["Sn2–N1 2.570 → 2.245", "Sn1–N1 2.218 → 2.063", "O1–N1 1.257 → 1.386", "Sn1–O1 2.565 → 2.440", "Sn4–O1 2.308 → 2.200", "Sn5–O4 2.152 → 2.091"], "columns": "atom | place at x = 0, in Å from the defect's middle | move to x = 1, in Å | moments at x = 0 and 1, in μB | Bader charges likewise", "nearest_atoms": ["N1 | -0.02 -0.57 -0.40 | 0.10 0.27 0.00 | 1.11 0.70 | -0.06 -0.45", "O1 | 0.22 -1.51 -1.20 | 0.02 0.10 -0.02 | 0.48 0.12 | -0.71 -0.85", "Sn1 | 1.94 -0.87 0.58 | -0.13 0.00 -0.03 | 0.07 0.02 | 2.53 2.54", "Sn2 | -1.01 1.60 -1.35 | 0.07 -0.13 0.03 | 0.04 0.02 | 2.58 2.58", "Sn3 | -1.06 1.60 2.15 | 0.01 0.01 -0.01 | 0.00 0.00 | 2.57 2.56", "O2 | -1.75 2.31 0.39 | 0.01 -0.01 -0.01 | 0.00 0.00 | -1.28 -1.29", "O3 | -2.36 0.06 -1.22 | -0.07 -0.01 -0.02 | 0.05 0.01 | -1.28 -1.31", "O4 | 2.39 0.01 -1.17 | 0.08 -0.02 -0.03 | 0.05 0.05 | -1.27 -1.28", "O5 | -1.85 -2.37 0.38 | 0.01 0.03 0.02 | 0.02 0.01 | -1.29 -1.30", "O6 | 0.65 -1.74 1.95 | -0.02 -0.04 0.06 | 0.05 0.00 | -1.28 -1.31", "Sn4 | 1.59 -0.77 -2.90 | -0.04 -0.02 0.03 | 0.03 0.02 | 2.62 2.63", "Sn5 | 3.89 1.56 -1.19 | 0.00 -0.02 -0.01 | 0.00 0.00 | 2.64 2.64"]}, "curves_in_HSE06": {"columns": "x | Q in u½Å | the cell's energy in eV above its own minimum, of N_O(+3) | of N_O(+2). Brackets mark a point that the curve leaves out, as one charge's electrons are changing their state there or before it, and a dash one that wasn't obtained.", "points": ["-1.46 | -4.90 | 2.556 | –", "-1.06 | -3.57 | 1.393 | –", "-0.69 | -2.33 | 0.600 | –", "-0.34 | -1.14 | 0.144 | (2.049)", "0.00 | 0.00 | 0.000 | 1.317", "0.25 | 0.84 | 0.076 | 0.761", "0.50 | 1.68 | 0.300 | 0.346", "0.75 | 2.52 | 0.659 | 0.088", "1.00 | 3.36 | 1.132 | 0.000", "1.32 | 4.43 | (1.639) | 0.147", "1.64 | 5.51 | – | 0.608", "1.96 | 6.59 | – | 1.407", "2.29 | 7.72 | – | 2.602"]}, "host_crystal": {"primitive_cell_Å": ["0.0000 0.0000 3.2007", "4.7596 0.0000 0.0000", "0.0000 4.7596 0.0000"], "supercell_matrix": [[-2, 2, -1], [2, -1, -2], [-2, -2, 1]], "nearest_image_Å": 12.4, "means_over_directions_in_r²SCAN": {"optical_permittivity": 4.12, "static_permittivity": 11.2, "mean_longitudinal_optical_phonon_meV": 79}, "masses_of_one_band_and_valley_in_HSE06": {"electron": {"density_of_states": 0.23, "harmonic_mean": 0.23}, "hole": {"density_of_states": 1.4, "harmonic_mean": 1.4}}}, "notes_on_the_results": {"notes_with_values_in_HSE06_unless_they_name_another_method": ["In N_O(+3), N has left its site.", "N_O(+3) is never the lowest charge (a negative U), by at least 0.26 eV: +4 and 0 are equal at 0.79 eV from the valence band's edge.", "In N_O(+2), N has left its site.", "N_O(+2) is never the lowest charge (a negative U), by at least 0.22 eV: +4 and 0 are equal at 0.79 eV from the valence band's edge.", "In r²SCAN the level lies outside the gap, so one of the two charges would give up its carrier to a band."]}, "run_times": ["HSE06 relaxation and search for lower electronic states in our DFT code, 3 runs (120 atoms): 19 to 30 s each on one H100.", "HSE06 in our DFT code: both charges' relaxations, the points of both curves, and the searches for lower electronic states (120 atoms): 137 s on one H100.", "HSE06 relaxation of the perfect supercell, and band edges in the primitive cell, in our DFT code (120 atoms): 16 s on one H200.", "HSE06 electron–phonon couplings with the band edges in our DFT code (120 atoms): 117 s on one H100.", "DD-r²SCAN in our DFT code: both charges' relaxations, the points of both curves, and the searches for lower electronic states (120 atoms): 188 s on one H100.", "DD-r²SCAN relaxation of the perfect supercell, and band edges in the primitive cell, in our DFT code (120 atoms): 12 s on one H200.", "HISS in our DFT code: both charges' relaxations, the points of both curves, and the searches for lower electronic states (120 atoms): 197 s on one H100.", "HISS relaxation of the perfect supercell, and band edges in the primitive cell, in our DFT code (120 atoms): 22 s on one H200.", "r²SCAN in our DFT code: both charges' relaxations, the points of both curves, and the searches for lower electronic states (120 atoms): 720 s on 32 vCPUs (AMD EPYC 9755).", "r²SCAN relaxation of the perfect supercell, and band edges in the primitive cell, in our DFT code (120 atoms): 14 s on 32 vCPUs (Intel Xeon)."]}